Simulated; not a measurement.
{"formula": "Mg2ScPN4", "space_group": "Pmn2_1", "property": "infrared spectrum", "method": {"name": "r²SCAN, from the harmonic vibrations at Γ and the Born charges", "program": "dft", "known_error": "In our tests of r²SCAN on 200 measured infrared and Raman lines of 41 crystals, half of the frequencies were within 1.6% and nine in ten within 7%, soft ones worst, but no intensity was compared with a measurement."}, "notes": ["By symmetry, the optical modes are 10A2, seen in Raman spectra alone; and 13A1 + 9B1 + 13B2, seen in both Raman and infrared spectra.", "Only a few kinds of bond are examined in naming a mode's motion, so it may also stretch others.", "The lines are at their harmonic, transverse frequencies. Stability away from Γ wasn't calculated. Intensities are areas, averaged over directions and for a mole of the formula as it's written. A relative one has the largest as 100, and is null where symmetry forbids the line. Brackets give the direction of the field that is absorbed. Only the main shares of the kinetic energy are given.", "The remaining notes are on the crystal's structure and ground state.", "The gap in r²SCAN is typically 20 to 30% too narrow, by our tests."], "structure": {"cell": {"a": 6.576, "b": 5.624, "c": 5.061}, "sites": [["Mg", "4b", 0.2466, 0.1687, 0], ["Sc", "2a", 0, 0.3514, 0.4945], ["P", "2a", 0, 0.6761, 0.0139], ["N", "2a", 0, 0.3913, 0.9169], ["N", "2a", 0, 0.6855, 0.3401], ["N", "4b", 0.2111, 0.8102, 0.9113]], "relaxed_in": "r²SCAN", "starting_structure": "a calculated one from the Alexandria database"}, "values": {"infrared_active_lines": 35, "strongest_line_cm-1": 827, "its_intensity_km_per_mol": 1660, "total_intensity_km_per_mol": 9149, "highest_polar_longitudinal_frequency_cm-1": 978, "lines": [{"frequency_cm-1": 164, "symmetry": "A2", "relative_intensity": null, "raman_active": true, "kinetic_energy": "Sc 49%, N 32%"}, {"frequency_cm-1": 184, "symmetry": "A1 (∥ c)", "relative_intensity": 0, "raman_active": true, "kinetic_energy": "Sc 54%, N 24%, Mg 21%"}, {"frequency_cm-1": 200, "symmetry": "A2", "relative_intensity": null, "raman_active": true, "kinetic_energy": "Mg 64%, N 32%"}, {"frequency_cm-1": 210, "symmetry": "B2 (∥ b)", "relative_intensity": 0, "raman_active": true, "kinetic_energy": "Sc 80%"}, {"frequency_cm-1": 252, "symmetry": "B1 (∥ a)", "relative_intensity": 0, "raman_active": true, "kinetic_energy": "Mg 44%, N 31%, Sc 25%"}, {"frequency_cm-1": 263, "symmetry": "A1 (∥ c)", "relative_intensity": 0, "raman_active": true, "kinetic_energy": "P 32%, N 31%, Mg 20%", "motion": "shifts PN₄ groups"}, {"frequency_cm-1": 266, "symmetry": "A2", "relative_intensity": null, "raman_active": true, "kinetic_energy": "Mg 86%"}, {"frequency_cm-1": 274, "symmetry": "B2 (∥ b)", "relative_intensity": 0, "raman_active": true, "kinetic_energy": "N 37%, P 31%, Mg 18%", "motion": "shifts PN₄ groups"}, {"frequency_cm-1": 282, "symmetry": "A1 (∥ c)", "relative_intensity": 14, "raman_active": true, "kinetic_energy": "Sc 67%, Mg 17%"}, {"frequency_cm-1": 304, "symmetry": "B1 (∥ a)", "relative_intensity": 0, "raman_active": true, "kinetic_energy": "Mg 72%, Sc 17%"}, {"frequency_cm-1": 312, "symmetry": "B2 (∥ b)", "relative_intensity": 1, "raman_active": true, "kinetic_energy": "Sc 38%, N 31%, Mg 21%"}, {"frequency_cm-1": 328, "symmetry": "B1 (∥ a)", "relative_intensity": 0, "raman_active": true, "kinetic_energy": "Mg 94%"}, {"frequency_cm-1": 329, "symmetry": "A2", "relative_intensity": null, "raman_active": true, "kinetic_energy": "Mg 67%, N 21%"}, {"frequency_cm-1": 348, "symmetry": "A1 (∥ c)", "relative_intensity": 33, "raman_active": true, "kinetic_energy": "Mg 65%, N 16%, P 16%"}, {"frequency_cm-1": 358, "symmetry": "B2 (∥ b)", "relative_intensity": 0, "raman_active": true, "kinetic_energy": "Mg 71%, N 15%"}, {"frequency_cm-1": 378, "symmetry": "A2", "relative_intensity": null, "raman_active": true, "kinetic_energy": "N 35%, P 30%, Mg 27%"}, {"frequency_cm-1": 407, "symmetry": "A1 (∥ c)", "relative_intensity": 26, "raman_active": true, "kinetic_energy": "Mg 76%"}, {"frequency_cm-1": 412, "symmetry": "B2 (∥ b)", "relative_intensity": 11, "raman_active": true, "kinetic_energy": "Mg 59%, N 24%", "motion": "stretches Mg–N"}, {"frequency_cm-1": 419, "symmetry": "B1 (∥ a)", "relative_intensity": 49, "raman_active": true, "kinetic_energy": "N 46%, Sc 29%, P 16%", "motion": "stretches Sc–N"}, {"frequency_cm-1": 419, "symmetry": "A2", "relative_intensity": null, "raman_active": true, "kinetic_energy": "N 72%, Sc 23%", "motion": "turns PN₄ groups"}, {"frequency_cm-1": 429, "symmetry": "A1 (∥ c)", "relative_intensity": 3, "raman_active": true, "kinetic_energy": "Mg 55%, N 18%, P 17%", "motion": "stretches Mg–N"}, {"frequency_cm-1": 434, "symmetry": "B2 (∥ b)", "relative_intensity": 8, "raman_active": true, "kinetic_energy": "N 65%"}, {"frequency_cm-1": 448, "symmetry": "B1 (∥ a)", "relative_intensity": 0, "raman_active": true, "kinetic_energy": "N 60%, Mg 29%", "motion": "stretches Mg–N"}, {"frequency_cm-1": 450, "symmetry": "B2 (∥ b)", "relative_intensity": 21, "raman_active": true, "kinetic_energy": "Mg 66%, N 20%", "motion": "stretches Mg–N"}, {"frequency_cm-1": 464, "symmetry": "B1 (∥ a)", "relative_intensity": 0, "raman_active": true, "kinetic_energy": "N 89%", "motion": "turns PN₄ groups"}, {"frequency_cm-1": 467, "symmetry": "A1 (∥ c)", "relative_intensity": 0, "raman_active": true, "kinetic_energy": "N 87%", "motion": "turns PN₄ groups"}, {"frequency_cm-1": 475, "symmetry": "A2", "relative_intensity": null, "raman_active": true, "kinetic_energy": "N 65%, Mg 26%", "motion": "turns PN₄ groups"}, {"frequency_cm-1": 551, "symmetry": "A1 (∥ c)", "relative_intensity": 22, "raman_active": true, "kinetic_energy": "N 80%", "motion": "bends PN₄ groups"}, {"frequency_cm-1": 572, "symmetry": "A2", "relative_intensity": null, "raman_active": true, "kinetic_energy": "N 85%", "motion": "bends PN₄ groups"}, {"frequency_cm-1": 579, "symmetry": "B2 (∥ b)", "relative_intensity": 13, "raman_active": true, "kinetic_energy": "N 83%", "motion": "bends PN₄ groups"}, {"frequency_cm-1": 582, "symmetry": "B1 (∥ a)", "relative_intensity": 17, "raman_active": true, "kinetic_energy": "N 79%", "motion": "bends PN₄ groups"}, {"frequency_cm-1": 603, "symmetry": "A1 (∥ c)", "relative_intensity": 22, "raman_active": true, "kinetic_energy": "N 66%, P 28%", "motion": "bends PN₄ groups"}, {"frequency_cm-1": 624, "symmetry": "B2 (∥ b)", "relative_intensity": 7, "raman_active": true, "kinetic_energy": "N 71%, P 26%", "motion": "bends PN₄ groups"}, {"frequency_cm-1": 647, "symmetry": "B1 (∥ a)", "relative_intensity": 40, "raman_active": true, "kinetic_energy": "N 79%", "motion": "bends PN₄ groups"}, {"frequency_cm-1": 663, "symmetry": "B2 (∥ b)", "relative_intensity": 25, "raman_active": true, "kinetic_energy": "N 83%", "motion": "bends PN₄ groups"}, {"frequency_cm-1": 681, "symmetry": "A1 (∥ c)", "relative_intensity": 0, "raman_active": true, "kinetic_energy": "N 84%", "motion": "bends PN₄ groups"}, {"frequency_cm-1": 687, "symmetry": "A2", "relative_intensity": null, "raman_active": true, "kinetic_energy": "N 84%", "motion": "bends PN₄ groups"}, {"frequency_cm-1": 801, "symmetry": "A1 (∥ c)", "relative_intensity": 0, "raman_active": true, "kinetic_energy": "N 70%, P 30%", "motion": "stretches P–N antisymmetrically"}, {"frequency_cm-1": 827, "symmetry": "B1 (∥ a)", "relative_intensity": 100, "raman_active": true, "kinetic_energy": "N 72%, P 28%", "motion": "stretches P–N antisymmetrically"}, {"frequency_cm-1": 839, "symmetry": "B2 (∥ b)", "relative_intensity": 42, "raman_active": true, "kinetic_energy": "N 70%, P 29%", "motion": "stretches P–N antisymmetrically"}, {"frequency_cm-1": 841, "symmetry": "A1 (∥ c)", "relative_intensity": 60, "raman_active": true, "kinetic_energy": "N 77%, P 22%", "motion": "stretches P–N antisymmetrically"}, {"frequency_cm-1": 865, "symmetry": "A2", "relative_intensity": null, "raman_active": true, "kinetic_energy": "N 66%, P 34%", "motion": "stretches P–N antisymmetrically"}, {"frequency_cm-1": 880, "symmetry": "A1 (∥ c)", "relative_intensity": 16, "raman_active": true, "kinetic_energy": "N 94%", "motion": "stretches P–N"}, {"frequency_cm-1": 888, "symmetry": "B2 (∥ b)", "relative_intensity": 2, "raman_active": true, "kinetic_energy": "N 84%", "motion": "stretches P–N"}, {"frequency_cm-1": 897, "symmetry": "B2 (∥ b)", "relative_intensity": 17, "raman_active": true, "kinetic_energy": "N 80%, P 18%", "motion": "stretches P–N"}]}, "ground_state": {"method": "r²SCAN", "program": "dft", "energy_above_hull_meV_per_atom": 92, "magnetic_order": "none"}, "notes_on_the_results": {"notes": ["The Born charges, as means over directions and each element's atoms, are 1.93 for Mg, 3.29 for Sc, 3.49 for P and −2.66 for N. A line's dipole needn't follow from the mean Born charges, since their principal values run from 2.61 to 3.73 for Sc, from 2.71 to 4.28 for P and from −3.71 to −1.97 for N."]}, "run_times": {"this_property": ["r²SCAN DFPT Γ-point phonons, permittivity and Born charges with their ground state (16 atoms, 48 k-points, further k-points of its own for the field's response): 42 s on 16 vCPUs (Intel Xeon)."]}}